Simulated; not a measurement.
{"formula": "Mn2VSe4", "space_group": "C2/m", "property": "Bader charges", "method": {"name": "r²SCAN, with Bader's analysis of the density", "program": "our DFT code", "known_error": "In our tests on over 100 crystals, our DFT code's and VASP's mean charges of an element differed by 0.01 e in the median, and by about 0.3 e at most, in perchlorates, where our DFT code's match a calculation with all the electrons."}, "notes": ["Sites are numbered by element in the order of the structure's list, and are given only where an element's atoms differ by 0.05 e or more.", "A Bader charge is not an oxidation state: in a salt it's usually smaller, and in an alloy it also counts how the atoms share the space.", "Our own script averages the atoms' charges, and gives any maximum of the density on a bond between two like atoms of a non-metal or metalloid to those atoms.", "Electrons between the atoms, as in an electride, count as an atom's unless the density has a maximum there.", "The remaining notes are on the crystal's structure and ground state.", "Without a U, r²SCAN can turn an insulating sulfide or selenide with moments into a metal, as r²SCAN did GaV₄S₈ in our tests, though most such metals had no gap in HSE06 either.", "r²SCAN can give a metal moments that are too large, or that the real one lacks, and can choose the wrong order."], "structure": {"cell": {"a": 13.185, "b": 3.768, "c": 6.48, "beta": 117.35}, "sites": [["Mn", "4i", 0.268, 0, 0.289], ["V", "2a", 0, 0, 0], ["Se", "4i", 0.1136, 0, 0.4404], ["Se", "4i", 0.3683, 0, 0.0218]], "relaxed_in": "r²SCAN", "starting_structure": "a calculated one from the Alexandria database"}, "values": {"mean_charges_e": {"Mn": 1.18, "V": 1.34, "Se": -0.93}, "charges_of_unlike_sites_e": {"Se1": -0.87, "Se2": -0.98}, "mean_basin_volumes_Å3": {"Mn": 11.7, "V": 11.0, "Se": 27.2}}, "ground_state": {"method": "r²SCAN", "program": "our DFT code", "energy_above_hull_meV_per_atom": 33, "magnetic_order": "ferromagnetic"}, "run_times": {"this_property": ["Our DFT code, r²SCAN single point with Bader charges (7 atoms, 648 k-points, spin-polarised): 47 s on 16 vCPUs (AMD EPYC)."]}}